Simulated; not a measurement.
{"step": "Ru(acac)2* + H* → Ru(acac)* + Hacac*", "abbreviations": {"Hacac": "acetylacetone (enol), C5H8O2", "acac": "acetylacetonate, C5H7O2"}, "face": "CsCl-type RuSi(110)", "about": "Part of a network of reactions for the thermal atomic layer deposition of RuSi on itself. The slab was cut from the crystal at rev-vdW-DF2's lattice (a = 2.931 Å), and is 6.3 Å thick, with its lowest 50% of atoms held and Ru and Si outermost. In rev-vdW-DF2 it had the lowest surface energy of 8 endings of 5 low-index faces that aren't polar, each in its smallest cell, at chemical potentials midway between those of the film's equilibria with its two neighbouring solids. In rev-vdW-DF2's tests of this slab with Cl, CO and an adatom, a finer k-mesh than the energies' moved an energy of adsorption by up to 0.03 eV (1.5%), a wider cell (where the site was the same) by 0.02 eV (1.1%), and more held layers by 0.04 eV (2.2%), where the percentages are of those energies' mean size. The film is taken to be this form of the crystal, though it may grow in another, or be amorphous.", "method": "Plane-wave PAW DFT in our DFT code. rev-vdW-DF2 made the structures and vibrations, from starts that learned potentials proposed, and r²SCAN+rVV10, optB88-vdW and RPBE are single points on those structures. optB88-vdW is close kin to rev-vdW-DF2, so their agreement shows little, and RPBE has no dispersion, so it binds large fragments too weakly. A star marks what is adsorbed. Each fragment is alone in its cell on a clean face, where a film that grows is crowded and rough. Energies are electronic, with no zero-point energy unless they say so. The slab is Ru56Si56, with its lowest 56 atoms held, in a cell of 1.70 nm² by 25 Å, with a dipole correction. Its k-mesh is 2×2 shifted for structures and 3×3 for energies, which are extrapolated from a Gaussian smearing of 0.2 eV. Each energy had a search for lower electronic states. rev-vdW-DF2's also tested for a magnet, and the other methods have spin only where it found one. Wavenumbers are with the slab held still, so by the reduced mass the stretch of a bond to one of its atoms is too low, by up to about half where that atom is much the lighter. Reactants and products are each at their lowest found, and apart, from runs that aren't among those timed here. Atoms count as bonded within 1.22 times the sum of their covalent radii plus 0.1 Å, and hollows of different stacking aren't told apart.", "search": "The learned potential PET-MAD began 64 scans, and refined the lowest, which it also tried at 24 other places. Another learned potential climbed from 32 copies of the lowest tops. DFT tried 2 of the lowest paths, and a lower one may exist. Moves between sites and conformers are taken to be faster than the step. One calculator jumped between all these structures, which is the likely cause of any warning on its trajectory's energy.", "known_errors": ["Against 15 barriers of small molecules on Ru, Rh, Ir and NiAl, derived from measurements (three are those of functionals that match molecular beams, one of them RPBE), the mean absolute error was 0.41 eV (46% of the mean size) in rev-vdW-DF2, 0.50 (55%) in r²SCAN+rVV10, 0.35 (39%) in optB88-vdW and 0.16 (18%) in RPBE. On average rev-vdW-DF2 put the 7 from the gas 0.56 eV (77%) too low, the 5 splittings on the surface 0.29 eV (31%) too low and the 3 recombinations 0.28 eV (22%) too high. In rev-vdW-DF2, 29 differences between them of over 0.2 eV (0.87 on average) were 58% off, and 86% had the right sign. So rev-vdW-DF2 missed our pass mark (0.2 eV and 25%, with differences under 50% off and 85% right in sign). RPBE met it. Trends between faces are barely tested. No measured case had a halogen, a precursor or a large ligand, or was on Mo or a silicide.", "In all 26 whole reactions that were checked against tabulated enthalpies (of metal halides, carbonyls and RuO₄), all four methods put the way from the gaseous precursor to the film too far uphill, by a mean 1.6 to 1.9 eV a molecule (47% to 57% of the mean size). Their spread doesn't show this error, and how it's shared among the steps is unknown.", "A random 162 steps were searched again on PET-MAD alone, about three times as hard and from another seed. In rev-vdW-DF2 its top was over 0.1 eV lower (about 14% of a typical barrier) in 24, and that much higher in 11. Only 10 of the lower ones were converged saddles that lead to the products, and those were at most 0.5 eV lower.", "As a test of the program alone, VASP made r²SCAN+rVV10 single points on the same structures for 1099 steps of smaller fragments without spin. Its barriers differed from our DFT code's by a mean 0.004 eV (0.6% of their mean size), and by at most 0.03."], "outcome": "The top is a saddle that was converged on DFT's forces, with a negative curvature along its mode. DFT relaxations from its two sides gave the structures before and after it. Those could stop at 0.05 eV/Å, so either may be a shelf and no true minimum. It's the highest point of a path of several stages, not all of which DFT followed.", "top_above_the_reactants_eV": {"rev-vdW-DF2": 1.3, "r²SCAN+rVV10": 1.43, "optB88-vdW": 1.2, "RPBE": 0.97, "range": "0.46 eV, 38% of their mean size (0.23 eV without RPBE)"}, "reaction_energy_eV": {"rev-vdW-DF2": 0.49, "r²SCAN+rVV10": 0.71, "optB88-vdW": 0.45, "RPBE": -0.42, "range": "1.13 eV, 218% of their mean size (0.26 eV without RPBE)", "signs": "differ, but only by RPBE's"}, "rates": {"about": "By transition-state theory, at kT/h over the highest in free energy of the top and the two sides, with no tunnelling, diffusion or count of equivalent paths. Where two fragments meet, a constant is per site, and is to be multiplied by both coverages. The adsorbate's atoms vibrate harmonically on a rigid slab, with imaginary modes and those under 50 cm⁻¹ raised to that, which understates the entropy of what is loosely bound.", "°C": [200, 300, 400], "forward": {"rev-vdW-DF2_zero_point_change_to_the_top_eV": -0.08, "rev-vdW-DF2_prefactor_over_the_top_at_300_°C_per_s": "2.4e+13", "log10_rate_constant_per_s": {"rev-vdW-DF2": [0.3, 2.7, 4.3], "r²SCAN+rVV10": [-1.1, 1.5, 3.3], "optB88-vdW": [1.4, 3.6, 5.1], "RPBE": [3.8, 5.5, 6.7], "range": [4.9, 4.0, 3.4], "range_without_RPBE": [2.5, 2.1, 1.8]}}, "backward": {"rev-vdW-DF2_zero_point_change_to_the_top_eV": -0.23, "rev-vdW-DF2_prefactor_over_the_top_at_300_°C_per_s": "2.1e+13", "log10_rate_constant_per_s": {"rev-vdW-DF2": [7.0, 8.2, 9.1], "r²SCAN+rVV10": [7.9, 9.0, 9.7], "optB88-vdW": [7.7, 8.8, 9.6], "RPBE": [0.8, 3.1, 4.7], "range": [7.1, 5.9, 5.0], "range_without_RPBE": [0.9, 0.8, 0.6]}}}, "in_rev-vdW-DF2": {"apart": {"Ru(acac)2*": "Ru to 2 Ru and 2 Si; C to 1 Ru (×2)", "H*": "H to 1 Ru", "Ru(acac)*": "Ru to 2 Ru and 2 Si", "Hacac*": "C to 1 Ru (×2); O to 1 Si"}, "along_the_path": {"before": {"eV_against_the_top_on_the_structures_mesh": -0.83, "parting_Ru1–O15_Å": 2.34, "forming_O15–H30_Å": 2.2, "bonded": "Ru to 2 Ru and 2 Si; O to 1 Si; C to 1 Ru (×2); H to 1 Ru"}, "top": {"eV_against_the_top_on_the_structures_mesh": 0.0, "parting_Ru1–O15_Å": 3.05, "forming_O15–H30_Å": 1.21, "bonded": "Ru to 2 Ru and 2 Si; O to 1 Si; C to 1 Ru (×2)"}, "after": {"eV_against_the_top_on_the_structures_mesh": -0.05, "parting_Ru1–O15_Å": 3.29, "forming_O15–H30_Å": 1.03, "bonded": "Ru to 2 Ru and 2 Si; O to 1 Si; C to 1 Ru (×2)"}}, "at_the_top": {"bonds_to_the_slab_Å": {"Ru1–Si(s)": [2.23, 2.3], "Ru1–Ru(s)": [2.65, 3.01], "O7–Si(s)": [1.91], "C8–Ru(s)": [2.39], "C22–Ru(s)": [2.39]}, "own_bonds_Å": {"C2–C6": 1.49, "C6–O7": 1.29, "C6–C8": 1.44, "C8–C10": 1.44, "C10–C11": 1.5, "C10–O15": 1.28, "C16–C20": 1.5, "Ru1–O21": 2.13, "C20–O21": 1.26, "C20–C22": 1.45, "C22–C24": 1.47, "C24–C25": 1.51, "Ru1–O29": 2.19, "C24–O29": 1.26, "Ru1–H30": 1.89, "O15–H30": 1.21}, "bader_charge_e": -1.18, "bader_charges_e": {"Ru1": -0.28, "C2": 0.01, "C6": 0.74, "O7": -1.26, "C8": -0.13, "C10": 0.76, "C11": 0.0, "O15": -1.08, "C16": 0.0, "C20": 0.81, "O21": -1.11, "C22": -0.16, "C24": 0.83, "C25": -0.0, "O29": -1.11}, "work_function_eV": {"clean": 5.13, "with_it": 4.12}, "d_band_centre_of_the_bonded_atoms_when_clean_eV": -1.32, "largest_move_of_a_slab_atom_Å": 0.88, "wavenumbers_cm-1": "838i 53 55 74 83 89 95 99 106 108 126 135 137 147 154 161 168 190 199 216 224 236 243 247 251 265 382 388 411 429 491 517 529 547 569 599 628 644 655 838 853 892 905 927 928 977 981 983 985 990 996 1003 1004 1117 1155 1180 1207 1235 1330 1334 1336 1339 1353 1367 1396 1401 1404 1406 1418 1420 1421 1433 1442 1478 1509 1534 2923 2927 2932 2934 2979 2990 2999 3000 3031 3036 3038 3040 3043 3054", "structure_Å": "Ru1 0.00 0.00 1.70; C2 4.62 2.35 3.37; H3 4.42 3.34 2.93; H4 5.69 2.12 3.30; H5 4.33 2.41 4.44; C6 3.77 1.32 2.71; O7 2.54 1.63 2.50; C8 4.30 0.02 2.40; H9 5.39 -0.04 2.55; C10 3.64 -1.19 2.83; C11 4.50 -2.35 3.24; H12 4.65 -2.30 4.33; H13 3.98 -3.30 3.02; H14 5.48 -2.34 2.75; O15 2.39 -1.34 3.04; C16 -3.41 2.12 3.39; H17 -4.41 2.09 2.93; H18 -3.53 1.92 4.47; H19 -2.97 3.11 3.26; C20 -2.51 1.06 2.81; O21 -1.27 1.29 2.83; C22 -3.09 -0.20 2.38; H23 -4.16 -0.27 2.57; C24 -2.36 -1.38 2.83; C25 -3.16 -2.54 3.36; H26 -2.62 -3.48 3.20; H27 -4.15 -2.60 2.90; H28 -3.29 -2.40 4.45; O29 -1.10 -1.46 2.90; H30 1.62 -0.78 2.29; Si(s) 1.85 1.05 0.82; Si(s) -0.76 -1.00 -0.14; Ru(s) -0.72 1.76 -0.14; Ru(s) 1.62 -1.77 -0.11; Ru(s) 4.06 0.00 0.03; Ru(s) -3.15 -0.04 -0.01"}}, "notes": ["Whatever has over nine atoms other than H is in a wider cell than the rest. Each energy is taken against its own cell's clean slab."], "notes_on_the_results": {"doubts": ["The top moves an atom of the slab by 0.88 Å, so it doesn't simply lie on the face as that was cut."]}, "run_times": ["a search for a fragment's poses with the learned potential PET-MAD (141 atoms): 1,657 s on 16 vCPUs (Intel Xeon).", "a search for a step's saddles with the learned potential PET-MAD (142 atoms): 6,031 s on 16 vCPUs (AMD EPYC).", "rev-vdW-DF2 search for a saddle and its ends in our DFT code, with the learned potential PET-MAD choosing the steps (142 atoms): 1,789 s on 16 vCPUs (AMD EPYC).", "rev-vdW-DF2 relaxation of a slab in our DFT code (112 atoms): 51 s on 16 vCPUs (AMD EPYC).", "rev-vdW-DF2 single point on a slab in our DFT code, with a search for lower electronic states, 3 runs (112 to 142 atoms): 32 to 830 s each on 16 vCPUs (AMD EPYC).", "r²SCAN+rVV10 single point on a slab in our DFT code, with a search for lower electronic states, 2 runs (112 to 142 atoms): 232 to 301 s each on 16 vCPUs (AMD EPYC).", "optB88-vdW single point on a slab in our DFT code, with a search for lower electronic states, 2 runs (112 to 142 atoms): 64 to 139 s each on 16 vCPUs (AMD EPYC, Intel Xeon).", "RPBE single point on a slab in our DFT code, with a search for lower electronic states, 2 runs (112 to 142 atoms): 51 to 69 s each on 16 vCPUs (AMD EPYC).", "searches for saddles and their ends with a learned potential, and not DFT (142 atoms): 40 s on one shared H100.", "rev-vdW-DF2 force constants of an adsorbate by finite differences in our DFT code, 5 runs (142 atoms): 1,185 to 3,303 s each on 16 vCPUs (AMD EPYC, Intel Xeon)."]}